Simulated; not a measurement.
{"formula": "Ta6Fe5Ru", "space_group": "Cmmm", "property": "magnetic ground state among collinear orders", "method": {"name": "r²SCAN", "program": "dft", "known_error": "On metals of V to Ni other than oxides and halides in our tests, it told rightly whether a magnet has a net moment or is an antiferromagnet in 82 of 96, made strong magnets' net moments 14% too large on average, and gave moments to 13 of 22 that have no magnetic order. Its competing phases and elements may have used any of our builds. Put on one zero, their energies agreed within 0.13 meV per atom in nine of ten, but about one magnetic run in fifty ended in another state."}, "notes": ["The moments are spins alone, and a site's is that within a sphere whose radius is about 0.4 of its atom's shortest bond.", "A label such as Ta1 counts that element's sites, in the structure's order.", "The values with spin–orbit coupling rest on a further run, with no atom moved and the spins started along c. All the others leave it out.", "The polarisation is averaged over about 0.1 eV.", "Moments that are too large can reverse the polarisation's sign, as they do in iron.", "r²SCAN puts the magnetic metals Cr, Fe and Co too low in energy beside many of their compounds, so one that has been made can seem unstable, most of all where that element is among its competing phases.", "In our tests r²SCAN made most magnetic metals' net moments too large, a few by over half. A weak moment can be several times too large, and even a large one may not be real."], "caution": "Some of these results are doubtful; see the notes after them.", "values": {"magnetic_order": "ferromagnetic", "kind_of_order_is_decided_in_this_method": true, "net_moment_μB_per_formula_unit": 5.75, "magnetisation_T": 0.38, "site_moments_μB": {"Ta1": -0.23, "Ta2": -0.25, "Fe1": 1.71, "Fe2": 1.67, "Fe3": 1.75, "Ru": 0.12}, "spin_polarisation_at_fermi_level_percent": 62, "with_spin_orbit": {"sizes_of_spin_moments_μB": {"Ta": 0.23, "Fe": 1.72}, "net_spin_moment_μB_per_formula_unit": 5.9}, "without_it_on_the_same_k_points": {"sizes_of_spin_moments_μB": {"Ta": 0.24, "Fe": 1.69}, "net_spin_moment_μB_per_formula_unit": 5.56}, "list_of_orders": [{"order": "parallel spins", "energy_meV_per_magnetic_atom": 0}, {"order": "spins opposed in none of the Fe2–Fe3 pairs at 3.08 Å, 1/4 of the Fe1–Fe2 pairs at 3.08 Å and half at 4.37 Å", "energy_meV_per_magnetic_atom": 23}, {"order": "spins opposed in all of the Fe2–Fe3 pairs at 3.08 Å, none of the Fe1–Fe2 pairs at 3.08 Å and none at 4.37 Å", "energy_meV_per_magnetic_atom": 28}]}, "structure": {"cell": {"a": 4.36, "b": 13.092, "c": 6.155}, "sites": [["Ta", "4k", 0, 0, 0.2446], ["Ta", "8n", 0, 0.3309, 0.2483], ["Fe", "2b", 0.5, 0, 0], ["Fe", "4i", 0, 0.1662, 0], ["Fe", "4j", 0, 0.1656, 0.5], ["Ru", "2c", 0.5, 0, 0.5]], "relaxed_in": "r²SCAN", "starting_structure": "a calculated one from the Alexandria database"}, "ground_state": {"method": "r²SCAN", "program": "dft", "energy_above_hull_meV_per_atom": 46}, "notes_on_the_results": {"notes": ["By their coarse meshes of k-points, the list's energies can be several meV off.", "This is the lowest state found from 33 collinear starts. The list's distances and energies, per Fe, are from rougher runs with fewer k-points, on the structure relaxed from parallel spins. With the two compared states relaxed and with the full k-points, the best other state of short period (spins opposed in all of the Fe2–Fe3 pairs at 3.08 Å, none of Fe1–Fe2 at 3.08 Å and none at 4.37 Å) lies 24 meV per Fe higher. An order that turns over less often, as with two layers up and two down, or unevenly, as with one spin in four, lies closer to parallel spins, at +18.1 meV per Fe with the full k-points, but isn't counted as the best other state. The list leaves out further states, from +31 up."]}}